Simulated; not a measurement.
{"formula": "WPt2Cu", "space_group": "P4/mmm", "property": "plasma frequency and Fermi velocity", "method": {"name": "r²SCAN", "program": "The DFT code and BoltzTraP2 26.3.1", "known_error": "In our tests on 28 metals, its plasma frequencies missed the measured ones by 13% in the median and were mostly too high, most of all in the magnets Fe and FeSn, at 1.7 and 2.6 times the measured."}, "notes": ["BoltzTraP2 interpolated the bands from 780 irreducible k-points. The sums over the Fermi surface are at 300 K, without spin–orbit coupling. The plasma frequency is Drude's, unscreened. All electrons are taken to have one mean free path λ, which isn't calculated. Correlations that make electrons heavier are left out."], "values": {"plasma_frequency_eV": 5.89, "rms_fermi_velocity_1e5_m_per_s": 6.34, "resistivity_times_mean_free_path_1e-16_ohm_m2": 10.1, "lowest_plasma_frequency_eV": 5.43, "highest_plasma_frequency_eV": 6.11, "resistivity_times_mean_free_path_along_best_axis_1e-16_ohm_m2": 9.59, "resistivity_times_mean_free_path_along_worst_axis_1e-16_ohm_m2": 11.3}, "structure": {"cell": {"a": 2.776, "c": 7.455}, "sites": [["W", "1a", 0, 0, 0], ["Pt", "2h", 0.5, 0.5, 0.2563], ["Cu", "1b", 0, 0, 0.5]], "relaxed_in": "r²SCAN", "starting_structure": "a calculated one from the Alexandria database"}, "ground_state": {"method": "r²SCAN", "program": "dft", "energy_above_hull_meV_per_atom": 1, "magnetic_order": "none"}, "notes_on_the_results": {"notes": ["The plasma frequency is 6.11 eV in the ab plane and 5.43 along c, with a root mean square of 5.89. On their own k-mesh, these sums have 0.47 states per eV and atom at the Fermi level.", "The resistivity times λ is 9.59 × 10⁻¹⁶ Ω m² in the ab plane and 11.3 along c, with a harmonic mean of 10.1."]}, "run_times": {"this_property": ["r²SCAN single point with band energies, 5 runs (4 atoms, 768 k-points): from 9 s (bands at 140 k-points) to 15 s (bands at 780 k-points) on 4 vCPUs (AMD EPYC), summing to 64 s.", "BoltzTraP2, band interpolation and Boltzmann transport, 3 runs (4 atoms, 7 bands): from 11 s (140 irreducible k-points) to 16 s (780 irreducible k-points) on 4 vCPUs (AMD EPYC), summing to 40 s.", "Together these used 6.9 vCPU-minutes."]}}